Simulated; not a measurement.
{"formula": "Ba2AuSb", "space_group": "Fm-3m", "property": "Seebeck coefficient against doping and temperature", "of": {"carriers": "electrons"}, "method": {"name": "Boltzmann equation at a constant relaxation time, on HSE06's bands with spin–orbit coupling, as our own script fitted them to its levels and r²SCAN's", "program": "The DFT code and BoltzTraP2 26.3.1", "known_error": "In our tests on 16 doped crystals with gaps under 1 eV in r²SCAN, it missed 66 measured coefficients by 20 μV/K in the median, and nine in ten by under 70."}, "notes": ["BoltzTraP2 interpolated the bands from 293 k-points that symmetry leaves distinct, and misses further points near the edges by about 1 meV.", "Each mass is that of one parabolic band with as many electrons and the same conductivity or Seebeck coefficient. Those are of the electrons alone, and count the undoped crystal's own among them.", "While one sign of carrier conducts, the coefficient depends on how the relaxation time changes with energy, and not on its length. The second set of values has scattering in proportion to the density of states, which in doped crystals missed measurements by more, nearly always falling short, and sometimes had the wrong sign.", "The highest power factor is sought among the dopings of 10¹⁷ to 10²¹ per cm³ that give the coefficient the carriers' own sign, and leave the Fermi level within 0.5 eV of the gap.", "Doping only moves the Fermi level in the static crystal's bands, which is crude at 10²¹ per cm³. Phonon drag and polarons are left out, and whether the crystal can be so doped or so heated isn't calculated.", "The remaining notes are on the crystal's structure and ground state.", "Without spin–orbit coupling, a narrow gap in r²SCAN+rVV10 of a compound of Sb, Te, Hg or Tl can be too wide as well as too narrow."], "caution": "Some of these results are doubtful; see the notes after them.", "values": {"net_doping_per_cm3": [1e+18, 1e+19, 1e+20, 1e+21], "seebeck_coefficient_microvolt_per_K": {"300 K": [-479, -284, -115, -35], "600 K": [-576, -380, -194, -66], "900 K": [-416, -438, -251, -98]}, "seebeck_coefficient_with_scattering_by_density_of_states_microvolt_per_K": {"300 K": [-424, -232, -74, 19], "600 K": [-512, -315, -130, 12], "900 K": [-431, -366, -176, -13]}, "conductivity_over_relaxation_time_1e18_per_ohm_m_s": {"300 K": [0.16, 1.6, 15, 96], "600 K": [0.14, 1.4, 13, 83], "900 K": [0.17, 1.1, 11, 71]}, "undoped_seebeck_coefficient_microvolt_per_K": {"600 K": -146, "900 K": -67}, "undoped_seebeck_coefficient_with_scattering_by_density_of_states_microvolt_per_K": {"600 K": -352, "900 K": -213}, "undoped_conductivity_over_relaxation_time_1e18_per_ohm_m_s": {"600 K": 0.0037, "900 K": 0.12}, "undoped_carriers_of_each_sign_per_cm3": {"600 K": 1.6e+16, "900 K": 5.9e+17}, "fermi_level_above_the_conduction_band_bottom_eV": {"300 K": [-0.08, -0.02, 0.08, 0.29], "600 K": [-0.22, -0.1, 0.04, 0.27], "900 K": [-0.37, -0.21, -0.02, 0.23]}, "conductivity_mass_in_electron_masses": {"300 K": [0.18, 0.18, 0.19, 0.29], "600 K": [0.2, 0.2, 0.22, 0.34], "900 K": [0.25, 0.25, 0.27, 0.4]}, "seebeck_mass_in_electron_masses": {"300 K": [0.89, 0.9, 0.92, 1.2], "600 K": [0.95, 0.96, 0.98, 1.1], "900 K": [1.0, 1.0, 1.1, 1.2]}, "highest_power_factor_over_relaxation_time_1e10_W_per_m_K2_s": {"300 K": 20, "600 K": 53, "900 K": 83}, "doping_at_that_power_factor_per_cm3": {"300 K": 7e+19, "600 K": 2e+20, "900 K": 4e+20}, "seebeck_coefficient_at_that_power_factor_microvolt_per_K": {"300 K": -136, "600 K": -140, "900 K": -159}, "gap_of_these_bands_eV": 0.9}, "structure": {"cell": {"a": 8.199}, "sites": [["Ba", "8c", 0.25, 0.25, 0.25], ["Au", "4a", 0, 0, 0], ["Sb", "4b", 0.5, 0.5, 0.5]], "relaxed_in": "r²SCAN+rVV10", "starting_structure": "a calculated one from the Open Quantum Materials Database"}, "ground_state": {"method": "r²SCAN+rVV10", "program": "dft", "energy_above_hull_meV_per_atom": 13, "magnetic_order": "none"}, "notes_on_the_results": {"notes": ["The bands are r²SCAN's, corrected by a fit to HSE06's own levels at 47 k-points. Near the edges the fit misses a point that is left out of it by about 2 meV, on average.", "The bands have a gap of 0.90 eV, against a gap of 0.83 eV in r²SCAN with spin–orbit coupling.", "Within 0.3 eV of their bottom, the conduction bands have minima at a point near k = (0.44, 0, 0) (6 valleys) and at L (4 valleys, 0.19 eV higher). Here k is in the reciprocal axes of the conventional cell. Valleys with a barrier of under 15 meV between them count as one.", "The undoped crystal's own electrons and holes change the coefficient by 10 μV/K or more up to 10¹⁸ per cm³ at 900 K, and the second set's often at heavier doping and lower temperature too. Those values hang on the gap, and on giving electrons and holes the same relaxation time.", "The undoped values hang on the gap, and the coefficient above all on the assumption that electrons and holes have the same relaxation time. At 600 K they hold only for a perfect crystal, since a real one's defects can outnumber so few carriers. At 300 K the gap is too wide for the sums to give them."]}, "run_times": {"this_property": ["r²SCAN single point, 2 runs (4 atoms): 6 s (4×4×4 k-mesh) and 7 s (7×7×7 k-mesh) on 4 vCPUs (AMD EPYC).", "r²SCAN single point with band energies, 5 runs (4 atoms, 4×4×4 k-mesh): from 7 s (bands at 11 k-points) to 10 s (bands at 39 k-points) on 4 vCPUs (AMD EPYC), summing to 44 s.", "r²SCAN+SOC single point with band energies, 4 runs (4 atoms, 4×4×4 k-mesh): from 12 s (bands at 3 k-points) to 18 s (bands at 20 k-points) on 4 vCPUs (Intel Xeon), summing to 56 s.", "r²SCAN+SOC single point with band energies, 3 runs (4 atoms, 4×4×4 k-mesh): from 6 s (bands at 90 k-points) to 7 s (bands at 128 k-points) on 16 vCPUs, summing to 20 s.", "Gaussian-process model of a hybrid's correction to the bands, 3 runs: 1 to 2 s each on 4 vCPUs (Intel Xeon), summing to 4 s.", "HSE06+SOC single point with band energies, 2 runs (4 atoms, 4×4×4 k-mesh, light settings): 46 s (bands at 17 k-points) and 68 s (bands at 22 k-points) on 16 vCPUs (Intel Xeon).", "BoltzTraP2, band interpolation and Boltzmann transport (4 atoms, 5 bands, 293 irreducible k-points): 10 s on 4 vCPUs (Intel Xeon).", "BoltzTraP2, band interpolation and search for valleys (4 atoms, 5 bands, 293 irreducible k-points): 11 s on 4 vCPUs (Intel Xeon).", "Together these used 45 vCPU-minutes."]}}